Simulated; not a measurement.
{"fragment": "SiH2Cl", "formula": "SiH2Cl", "face": "NiSi(010)", "about": "Part of a network of reactions for the thermal atomic layer deposition of NiSi on itself. The slab was cut from the crystal at rev-vdW-DF2's lattice (a = 5.156, b = 3.364, c = 5.600 Å), and is 6.7 Å thick, with its lowest 40% of atoms held and Ni and Si outermost. In rev-vdW-DF2 its surface energy is 16% above that of the lowest face that was tried, (111), at chemical potentials midway between those of the film's equilibria with its two neighbouring solids. In rev-vdW-DF2's tests of this slab with Cl, CO and an adatom, a finer k-mesh than the energies' moved an energy of adsorption by up to 0.01 eV (0.9%), a wider cell (where the site was the same) by 0.05 eV (3.9%), and more held layers by 0.03 eV (2.3%), where the percentages are of those energies' mean size. Large adsorbates in the wide cell also shift the top atoms sideways, by up to 0.5 Å, which those tests don't cover. ", "method": "Plane-wave PAW DFT. rev-vdW-DF2 made the structures and vibrations, from starts that learned potentials proposed, and r²SCAN+rVV10, optB88-vdW and RPBE are single points on those structures. optB88-vdW is close kin to rev-vdW-DF2, so their agreement shows little, and RPBE has no dispersion, so it binds large fragments too weakly. A star marks what is adsorbed. Each fragment is alone in its cell on a clean face, where a film that grows is crowded and rough. Energies are electronic, with no zero-point energy unless they say so. The slab is Ni40Si40, with its lowest 32 atoms held, in a cell of 1.16 nm² by 22.5 Å, with a dipole correction. Its k-mesh is 2×2 shifted for structures and 3×3 shifted for energies, which are extrapolated from a Gaussian smearing of 0.2 eV. Each energy had a search for lower electronic states. rev-vdW-DF2's also tested for a magnet, and the other methods have spin only where it found one. Free molecules and solids were relaxed in rev-vdW-DF2 too, in cells and meshes of their own, and each method has one cutoff for them and the slab. Atoms count as bonded within 1.22 times the sum of their covalent radii plus 0.1 Å, and hollows of different stacking aren't told apart. Wavenumbers are with the slab held still, so by the reduced mass the stretch of a bond to one of its atoms is too low, by up to about half where that atom is much the lighter.", "search": "The learned potential PET-MAD relaxed 40 starts, which were made by docking it at random sites. It then tried 16 changes to the lowest. Another learned potential relaxed 96 more starts. DFT relaxed 5 of the proposed structures.", "known_errors": ["Against 9 binding energies of H, O and small molecules on Ru, Rh and Ir, derived from measurements, the mean absolute error was 0.33 eV (29% of the mean size) in rev-vdW-DF2, 0.49 (43%) in r²SCAN+rVV10, 0.33 (29%) in optB88-vdW and 0.29 (25%) in RPBE. In rev-vdW-DF2, all of them were too strong. RPBE's error is mostly that of NH₃ and two alkanes, which it binds too weakly or not at all. In rev-vdW-DF2, 7 differences between them of over 0.2 eV (0.61 on average) were 25% off, and 100% had the right sign. So rev-vdW-DF2 missed our pass mark (0.2 eV and 25%, with differences under 50% off and 85% right in sign). Trends between faces are barely tested. No measured case had a halogen, a precursor or a large ligand, or was on Mo or a compound.", "A random 75 early fragments were searched again, about three times as hard and from another seed. In rev-vdW-DF2 that found a state over 0.1 eV lower (3% of a mean formation energy) in 6 of them, by at most 0.8 eV. The larger ones among them had had about 50 to 65 starts on PET-MAD, where later ones have 112."], "first_starts_that_became_something_else_on_PET-MAD": {"SiHCl* + H*": 1, "SiH2* + Cl*": 1}, "formation_energy_eV": {"reaction": "SiH4(g) + HCl(g) → SiH2Cl* + 1.5 H2(g)", "rev-vdW-DF2": -1.79, "r²SCAN+rVV10": -1.96, "optB88-vdW": -1.75, "RPBE": -1.12, "range": "0.84 eV, 51% of their mean size (0.21 eV without RPBE)", "signs": "agree"}, "in_rev-vdW-DF2": {"bonded": "Si to 1 Ni and 1 Si; H to 1 Ni", "bonds_to_the_slab_Å": {"Si1–Si(s)": [2.37], "Si1–Ni(s)": [2.54], "H2–Ni(s)": [1.63]}, "own_bonds_Å": {"Si1–H2": 1.61, "Si1–H3": 1.5, "Si1–Cl4": 2.11}, "bader_charge_e": -0.16, "bader_charges_e": {"Si1": 1.76, "H2": -0.55, "H3": -0.63, "Cl4": -0.74}, "work_function_eV": {"clean": 5.01, "with_it": 5.15}, "d_band_centre_of_the_bonded_atoms_when_clean_eV": -1.77, "largest_move_of_a_slab_atom_Å": 0.21, "wavenumbers_cm-1": "36 58 103 189 280 448 463 672 721 1378 1446 2123", "poses_and_their_eV_above_it_on_the_structures_mesh": [["Si to 1 Ni and 1 Si; H to 1 Ni", 0.0], ["Si to 1 Si; Cl to 1 Ni", 0.11]], "structure_Å": "Si1 0.00 0.00 1.80; H2 -1.60 -0.16 1.69; H3 0.38 -1.20 2.61; Cl4 0.01 1.63 3.13; Si(s) 1.54 0.46 0.06; Ni(s) -1.84 -0.44 0.11"}, "doubts": ["Some of these results are doubtful; see the notes after them."], "notes_on_the_results": {"doubts": ["In DFT 2 of its 5 starts didn't stay whole, and the lowest of those became SiH2* + Cl*, so this minimum may be a high and short-lived one, whose energy is no guide to how strongly the face binds it."]}, "run_times": ["a search for a fragment's poses with the learned potential PET-MAD (84 atoms): 160 s on 16 vCPUs (Intel Xeon).", "relaxations with a learned potential, and not DFT (84 atoms): 14 s on one shared H100.", "rev-vdW-DF2 relaxation of a slab, 6 runs (80 to 84 atoms): 40 to 154 s each on 16 vCPUs (AMD EPYC, Intel Xeon).", "rev-vdW-DF2 single point on a slab, with a search for lower electronic states, 3 runs (80 to 84 atoms): 25 to 288 s each on 16 vCPUs (AMD EPYC, Intel Xeon).", "r²SCAN+rVV10 single point on a slab, with a search for lower electronic states, 2 runs (80 to 84 atoms): 196 to 243 s each on 16 vCPUs (AMD EPYC, Intel Xeon).", "optB88-vdW single point on a slab, with a search for lower electronic states, 2 runs (80 to 84 atoms): 48 to 134 s each on 16 vCPUs (Intel Xeon).", "RPBE single point on a slab, with a search for lower electronic states, 2 runs (80 to 84 atoms): 28 to 72 s each on 16 vCPUs (AMD EPYC).", "rev-vdW-DF2 force constants of an adsorbate by finite differences in the DFT code (84 atoms): 314 s on 16 vCPUs (AMD EPYC)."]}